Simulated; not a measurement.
{"formula": "Y4N3F", "space_group": "Cmmm", "property": "orbital make-up of the electronic states", "method": {"name": "r²SCAN, with Löwdin's projections of the states", "program": "our DFT code", "known_error": "In our tests on 61 crystals, our DFT code and VASP agreed within 0.05 eV on a centre and 1 point on a share nine times in ten, but another choice of orbitals often changes a share by 10 to 60% of itself, and typically moves a centre by 0.1 eV, or by 0.3 for an early metal's d and 0.7 for a metal's p."}, "notes": ["Our DFT code projects the states on free atoms' orbitals, made orthogonal by Löwdin's method, and our own script averages over energy, so counts and shares are approximate.", "A shell's centre is the mean energy of the middle 80% of its filled states, over all its element's atoms, and its marks are the means around their 10% and 90% points. Its count includes its share of the bonds, so a formally empty shell has one too.", "What a shell has below the lowest energy that is counted, as in the 2s bands of N, O and F, is left out, so its count can be short.", "Energies are from the Fermi level, and states are counted down to −12 eV. A shell may have gaps between its marks, so its centre is a mean and needn't be a level. Weight in a distant band can pull a mark far out, and the centre too.", "Densities of states are of both spins, and are converged to about 5%, except beside narrow peaks and in dips. Those at the Fermi level are averaged over about 0.1 eV, so beside a steep edge they take in its tail.", "The rest of the states lies in shells that aren't named, such as most elements' outer s, or in no orbital, as between the atoms. Most metals' empty p shells aren't projected on, so their neighbours' counts and shares take in part of that weight.", "The d shell of Y is wide enough to take in part of the neighbours' states, so its weight in the filled states and at the Fermi level can be too high."], "values": {"filled_shells": {"Y 4d": {"electrons_per_atom": 1.6, "centre_eV": -3.37, "lower_mark_eV": -6.1, "upper_mark_eV": -0.4}, "N 2p": {"electrons_per_atom": 4.1, "centre_eV": -4.01, "lower_mark_eV": -5.0, "upper_mark_eV": -3.1}, "F 2p": {"electrons_per_atom": 5.5, "centre_eV": -9.77, "lower_mark_eV": -9.9, "upper_mark_eV": -9.6}}, "states_at_the_fermi_level_per_eV_per_atom": 0.28, "mean_states_per_eV_per_atom_in_ranges_from_the_fermi_level": {"−1.5 to 0 eV": 0.16, "−0.3 to 0 eV": 0.27, "0 to 0.3 eV": 0.26, "0 to 1.5 eV": 0.34}, "shares_at_the_fermi_level_percent": {"Y 4d": 88, "N 2p": 8, "F 2p": 2, "the rest": 3}, "states_at_the_fermi_level_per_eV_per_atom_of_its_element": {"Y 4d": 0.49, "N 2p": 0.059, "F 2p": 0.041}}, "structure": {"cell": {"a": 6.958, "b": 9.768, "c": 3.456}, "sites": [["Y", "4g", 0.2683, 0, 0], ["Y", "4j", 0, 0.2583, 0.5], ["N", "2c", 0.5, 0, 0.5], ["N", "4e", 0.25, 0.25, 0], ["F", "2d", 0, 0, 0.5]], "relaxed_in": "r²SCAN", "starting_structure": "a calculated one from the Alexandria database"}, "ground_state": {"method": "r²SCAN", "program": "our DFT code", "energy_above_hull_meV_per_atom": 94, "magnetic_order": "none"}, "notes_on_the_results": {"notes": ["Within 1.5 eV of the Fermi level the density of states, per eV and atom and averaged over about 0.1 eV, is highest (0.48) at +1.15 eV. Within 1.5 eV of the Fermi level it is lowest (0.045) at the lower end of that range."]}, "run_times": {"this_property": ["Our DFT code, r²SCAN single point with density of states (8 atoms, 360 k-points, 2,736-point k-mesh for the density of states): 15 s on 16 vCPUs (Intel Xeon)."]}}